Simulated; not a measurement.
{"formula": "C13H18O2S5", "space_group": "C2/c", "property": "spin–orbit splittings at the band edges", "method": {"name": "r²SCAN with spin–orbit coupling", "program": "dft", "known_error": "In our tests on 11 semiconductors with no atom heavier than tellurium, r²SCAN's split-off energies were typically 5% under the measured ones (in Carrier and Wei, arXiv:cond-mat/0403409), while its gaps are usually too narrow, and its spin splittings have had only one test against measurement (Sakano et al., arXiv:1205.3005)."}, "notes": ["The bands, and so the gap, were made self-consistent with spin–orbit coupling, with no atom moved.", "The crystal has an inversion, which with time reversal keeps every level twofold, so no band's spins are split.", "Coordinates of k are in the reciprocal axes of the conventional cell.", "The remaining notes are on the crystal's structure and ground state.", "In a crystal of molecules, the gap in r²SCAN+rVV10 was typically 35 to 45% narrower than by G₀W₀ in our tests."], "values": {"r²SCAN_gap_without_the_coupling_eV": 2.39, "r²SCAN_gap_with_the_coupling_eV": 2.38, "valence_top_at": "zone-boundary point k = (0.5, 0.5, 0)", "conduction_bottom_at": "zone-boundary point k = (0.5, 0.5, 0)", "valence_spin_splitting_meV": 0, "valence_spin_splitting_coefficient_α_eV_Å": 0, "conduction_spin_splitting_meV": 0, "conduction_spin_splitting_coefficient_α_eV_Å": 0}, "structure": {"cell": {"a": 23.548, "b": 8.858, "c": 7.832, "beta": 95.57}, "sites": [["C", "4e", 0, 0.161, 0.25], ["C", "8f", 0.0262, 0.4458, 0.2195], ["C", "8f", 0.1332, 0.422, 0.7392], ["C", "8f", 0.1489, 0.1709, 0.5903], ["C", "8f", 0.1745, 0.2091, 0.9046], ["C", "8f", 0.1716, 0.2846, 0.727], ["C", "8f", 0.2307, 0.3418, 0.6917], ["H", "8f", 0.1073, 0.1253, 0.6145], ["H", "8f", 0.1333, 0.1599, 0.927], ["H", "8f", 0.1461, 0.22, 0.4621], ["H", "8f", 0.1785, 0.0758, 0.5942], ["H", "8f", 0.1872, 0.2891, 1.0074], ["H", "8f", 0.206, 0.1185, 0.9082], ["H", "8f", 0.2286, 0.3974, 0.5668], ["H", "8f", 0.2472, 0.4218, 0.79], ["H", "8f", 0.2398, 0.2533, 0.3087], ["O", "8f", 0.1497, 0.4585, 0.2992], ["S", "4e", 0, 0.9753, 0.25], ["S", "8f", 0.0547, 0.2694, 0.1825], ["S", "8f", 0.0594, 0.3874, 0.6643]], "relaxed_in": "r²SCAN+rVV10", "starting_structure": "a measured one from the Crystallography Open Database"}, "ground_state": {"method": "r²SCAN+rVV10", "program": "dft", "energy_above_hull_meV_per_atom": 139, "magnetic_order": "none"}, "notes_on_the_results": {"notes": ["Without the coupling, neither edge is a threefold level that lies clear of the other bands, so no split-off energy is given.", "The remaining notes are on the crystal's structure and ground state.", "Its volume ends 8% smaller and its cell's c ends 8% shorter than in the measured structure from which it began. The calculation leaves out thermal and zero-point expansion."]}, "run_times": {"this_property": ["r²SCAN single point, 2 runs (76 atoms): 12 s (15 k-points) and 19 s (60 k-points) on 16 vCPUs (Intel Xeon).", "r²SCAN single point with band energies, 3 runs (76 atoms, 15 k-points): from 29 s (bands at 18 k-points) to 52 s (bands at 58 k-points) on 16 vCPUs (Intel Xeon), summing to 2.0 min.", "r²SCAN+SOC single point with band energies (76 atoms, 15 k-points, with a search for the band edges over many further k-points): 39 s on 16 vCPUs (Intel Xeon).", "Together these used 50 vCPU-minutes."]}}